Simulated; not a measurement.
{"step": "Al(CH3)3* → Al(CH3)2* + CH3*", "covered_by": "F*, 8 in the cell, or 7.1 a nm²", "face": "Mo(110)", "about": "Part of a network of reactions for the thermal atomic layer deposition of Mo on itself. The slab was cut from the crystal at rev-vdW-DF2's lattice (a = 3.149 Å), and is 6.7 Å thick, with its lowest 50% of atoms held. In rev-vdW-DF2's tests of this slab with Cl, CO and an adatom, a finer k-mesh than the energies' moved an energy of adsorption by up to 0.03 eV (1.5%), a wider cell (where the site was the same) by 0.02 eV (0.8%), and more held layers by 0.02 eV (0.9%), where the percentages are of those energies' mean size. ", "method": "Plane-wave PAW DFT in our DFT code. rev-vdW-DF2 made the structures and vibrations, from starts that learned potentials proposed, and r²SCAN+rVV10, optB88-vdW and RPBE are single points on those structures. optB88-vdW is close kin to rev-vdW-DF2, so their agreement shows little. RPBE has no dispersion, so it binds large fragments too weakly, to the slab and to each other. A star marks what is adsorbed. Energies are electronic, with no zero-point energy unless they say so. PET-MAD ran with D3 dispersion. The slab is Mo64, with its lowest 32 atoms held, in a cell of 1.12 nm² by 25 Å, with a dipole correction. Its k-mesh is 2×2 shifted for structures and 3×3 for energies, which are extrapolated from a Gaussian smearing of 0.2 eV. Each energy had a search for lower electronic states. rev-vdW-DF2's also tested for a magnet, and the other methods have spin only where it found one. In a bond or a structure the slab's atoms are marked (s) and the layer's (l), and z is from the slab's highest atom under the layer alone. Atoms count as bonded within 1.22 times the sum of their covalent radii plus 0.1 Å, and hollows of different stacking aren't told apart. Wavenumbers are with the slab held still, so by the reduced mass the stretch of a bond to one of its atoms is too low, by up to about half where that atom is much the lighter. The layer is held still too, so the stretch of a heavy atom's bond to one of its light atoms can be several times too low. The layer's copies are spectators, and whatever the equation names is added to them. Every structure has that same count, which stay whole on the slab but are arranged anew, and its energy is taken against the layer alone, as its own search arranged it, which needn't be the lowest way. What is added can squeeze the spectators into the rest of a small cell, which can cost more than on a wide face at this coverage. Only a metal atom that is added, bare or in a complex, may bond to spectators, and not if one of its ligands is their like. Any other bond to one counts as another species, and so as another step. Whether such a layer would form, or last at a process's temperature, isn't tested here. Each reactant and product is at its lowest found, in a cell of its own with the whole layer. But Al(CH3)3* was sought by landing the free molecule, so a lower form may lie behind a barrier. A path may pass through such a form, and the values still count from the given one.", "the_layer_alone_in_rev-vdW-DF2": {"copies_by_their_bonds": {"F to 2 Mo": 8}}, "search": "The learned potential PET-MAD began 18 scans and 40 guesses with the bonds half made, tried tops in 64 further arrangements of the spectators, and refined the lowest. DFT tried 3 of its lowest paths, and a lower one may exist. Moves between sites, of the spectators too, are taken to be faster than the step.", "known_errors": ["Against 15 barriers of small molecules on Ru, Rh, Ir and NiAl, derived from measurements (three are those of functionals that match molecular beams, one of them RPBE), the mean absolute error was 0.41 eV (46% of the mean size) in rev-vdW-DF2, 0.50 (55%) in r²SCAN+rVV10, 0.35 (39%) in optB88-vdW and 0.16 (18%) in RPBE. On average rev-vdW-DF2 put the 7 from the gas 0.56 eV (77%) too low, the 5 splittings on the surface 0.29 eV (31%) too low and the 3 recombinations 0.28 eV (22%) too high. In rev-vdW-DF2, 29 differences between them of over 0.2 eV (0.87 on average) were 58% off, and 86% had the right sign. So rev-vdW-DF2 missed our pass mark (0.2 eV and 25%, with differences under 50% off and 85% right in sign). RPBE met it. Trends between faces are barely tested. No measured case had a halogen, a precursor or a large ligand, or was on Mo or a silicide.", "In all 26 whole reactions that were checked against tabulated enthalpies (of metal halides, carbonyls and RuO₄), all four methods put the way from the gaseous precursor to the film too far uphill, by a mean 1.6 to 1.9 eV a molecule (47% to 57% of the mean size). Their spread doesn't show this error, and how it's shared among the steps is unknown.", "That check is of clean faces. Among spectators only two values were checked, water's binding among O on Ru and CO's barrier to burning among O on Rh (with 0.44 of a layer, against the measured 0.5), and the mean absolute error was 0.18 eV (20% of the mean size) in rev-vdW-DF2, 0.33 (37%) in r²SCAN+rVV10, 0.18 (21%) in optB88-vdW and 0.27 (30%) in RPBE. These are too few for a pass.", "A lower arrangement may exist. A fragment that is no step's reactant has seldom had such a start.", "Of 161 random states and tops on covered faces, a search twice as long from another seed found one lower by over 0.1 eV for 29 (18%), by 1.12 eV at most, and only a higher one for 25. It found one for 1 of the 2 that had none.", "In 14 random cases with no spin in the narrower cells, VASP's r²SCAN+rVV10 gave the saddles' heights over their two ends within 0.008 eV of this program's on average (1.0% of their mean size), and 0.04 eV at worst."], "outcome": "On the lowest proposed path DFT found no saddle, and its start relaxed straight to the products. The top is no stationary point: DFT relaxed it with its reacting coordinates held where PET-MAD's path was highest, and with springs on any other bond within the adsorbate that was about to part.", "top_above_the_reactants_eV": {"covered": {"rev-vdW-DF2": 0.06, "r²SCAN+rVV10": 0.01, "optB88-vdW": 0.07, "RPBE": 0.07, "range": "0.06 eV, of values near zero (0.06 eV without RPBE)"}}, "top_above_the_free_molecule_eV": {"covered": {"rev-vdW-DF2": -1.41, "r²SCAN+rVV10": -2.01, "optB88-vdW": -1.28, "RPBE": 0.28, "range": "2.29 eV, 184% of their mean size (0.73 eV without RPBE)", "signs": "differ, but only by RPBE's"}}, "entrance": "PET-MAD pressed the molecule through the layer onto the slab and lifted it off in several ways, and DFT relaxed only the highest point of the lowest one or two, with the height of its centre held and springs that keep its bonds from stretching far, which can raise it. A point whose layer then moved by over 0.8 Å is passed over, so the easiest way in may be lower. It lay 3.4 Å from the slab, and at -0.35 eV against the free molecule in rev-vdW-DF2. So no clear barrier over the gas was seen, but the potential may hide one further in.", "rates": {"about": "By transition-state theory, at kT/h over the highest in free energy of the top and the two sides, with no tunnelling, diffusion or count of equivalent paths. Where two fragments meet, a constant is per site, and is to be multiplied by both coverages. The adsorbate's atoms vibrate harmonically on a rigid slab, with imaginary modes and those under 50 cm⁻¹ raised to that, which understates the entropy of what is loosely bound. They leave out the layer's own vibrations and the entropy of its arrangements. The products apart have no energy here, so no rise to them is counted.", "°C": [200, 300, 400], "forward": {"rev-vdW-DF2_zero_point_change_to_the_top_eV": 0.0, "rev-vdW-DF2_prefactor_over_the_top_at_300_°C_per_s": "1.7e+13", "log10_rate_constant_per_s": {"rev-vdW-DF2": [12.6, 12.7, 12.8], "r²SCAN+rVV10": [13.0, 13.1, 13.1], "optB88-vdW": [12.4, 12.6, 12.7], "RPBE": [12.5, 12.7, 12.8], "range": [0.6, 0.5, 0.4], "range_without_RPBE": [0.6, 0.5, 0.4]}}, "from_the_gas": {"about": "Of an ideal gas that is trapped at every collision, and then either leaves or takes this step, on 15 sites a nm². It assumes a free way to where the path begins, which may be a ready hole in the layer, so the real chance may be orders of magnitude lower.", "collisions_per_site_and_s_at_10_Pa": [9500.0, 8600.0, 8000.0], "log10_chance_per_collision_if_the_way_in_is_free": {"rev-vdW-DF2": [0.0, 0.0, 0.0], "r²SCAN+rVV10": [0.0, 0.0, 0.0], "optB88-vdW": [0.0, 0.0, 0.0], "RPBE": [-9.6, -9.0, -8.5], "range": [9.6, 9.0, 8.5], "range_without_RPBE": [0.0, 0.0, 0.0]}}}, "in_rev-vdW-DF2": {"apart": {"Al(CH3)3*": "Al to 3 Mo; C to 1 Mo (×3)", "CH3*": "C to 3 Mo"}, "along_the_path": {"top": {"eV_against_the_top_on_the_structures_mesh": 0.0, "parting_Al1–C2_Å": 2.9, "bonded": "Al to 4 Mo; C to 2 Mo; H to 1 Mo; C to 1 Mo"}, "after": {"eV_against_the_top_on_the_structures_mesh": -0.03, "parting_Al1–C2_Å": 3.4, "bonded": "Al to 4 Mo; C to 2 Mo; H to 1 Mo; C to 1 Mo"}}, "at_the_top": {"bonds_to_the_slab_Å": {"Al1–Mo(s)": [2.68, 2.68, 2.8, 3.3], "C2–Mo(s)": [2.27, 2.49], "H3–Mo(s)": [2.1], "C6–Mo(s)": [2.51]}, "own_bonds_Å": {"C2–H3": 1.15, "Al1–C6": 2.07, "Al1–C10": 1.97}, "bader_charge_e": -0.14, "bader_charges_e": {"Al1": 1.63, "C2": -0.48, "C6": -0.73, "C10": -0.71}, "work_function_eV": {"the_layer_alone": 5.54, "with_it": 4.75}, "wavenumbers_cm-1": "44 77 85 108 139 149 197 205 213 234 267 376 401 425 489 608 622 629 638 653 679 1161 1170 1252 1319 1349 1368 1390 1402 1407 2425 2827 2920 2923 2931 2985 2988 3003 3025", "to_the_nearest_spectators_Å": ["H4–F(l) 2.31", "H8–F(l) 2.77", "C2–F(l) 2.86"], "structure_Å": "Al1 0.00 0.00 2.11; C2 2.62 -1.22 1.94; H3 3.72 -1.55 2.03; H4 2.15 -2.06 2.49; H5 2.62 -0.32 2.57; C6 0.69 1.90 2.55; H7 1.53 1.61 3.20; H8 1.05 2.83 2.06; H9 -0.16 2.22 3.17; C10 -0.54 -0.83 3.81; H11 -1.46 -0.37 4.19; H12 -0.73 -1.91 3.68; H13 0.25 -0.71 4.57; Mo(s) -1.15 -0.99 -0.10; Mo(s) -2.10 1.49 0.05; Mo(s) 1.53 -0.94 -0.03; Mo(s) 0.62 1.59 0.05; Mo(s) 4.23 -1.08 0.05; F(l) 0.95 -3.85 1.66; F(l) 3.69 3.43 1.49; F(l) 4.54 0.82 1.42"}}, "notes": ["On the clean face's lowest proposed path DFT found no saddle, as it only falls towards the products, so there is no top to compare.", "In RPBE the reactant lies above the free molecule at this structure, so barriers and rates from that state mean little there."], "doubts": ["Some of these results are doubtful; see the notes after them."], "notes_on_the_results": {"doubts": ["In rev-vdW-DF2 3 of 5 starts of Al(CH3)3* on the clean face didn't stay as they were. The lowest of those became Al(CH3)* + 2 CH3*, 1.31 eV below the given state, which may be short-lived."]}, "run_times": ["a search for a fragment's layers with the learned potential PET-MAD (90 atoms): 5,253 s on 16 vCPUs (AMD EPYC).", "anneals by molecular dynamics, and relaxations with a learned potential, and not DFT (72 atoms): 98 s on one shared H100.", "relaxations with a learned potential, and not DFT (72 atoms): 1 s on one shared H100.", "rev-vdW-DF2 relaxation of a slab in our DFT code, 5 runs (72 atoms): 40 to 91 s each on 16 vCPUs (AMD EPYC).", "rev-vdW-DF2 single point on a slab in our DFT code, with a search for lower electronic states, 4 runs (72 to 85 atoms): 29 to 893 s each on 16 vCPUs (AMD EPYC, Intel Xeon).", "a search for a fragment's poses with the learned potential PET-MAD (77 atoms): 574 s on 16 vCPUs (AMD EPYC).", "a search for a step's saddles with the learned potential PET-MAD, 2 runs (77 to 85 atoms): 784 to 1,540 s each on 16 vCPUs (AMD EPYC, Intel Xeon).", "a search for a fragment's poses among spectators with the learned potential PET-MAD (85 atoms): 838 s on 16 vCPUs (Intel Xeon).", "rev-vdW-DF2 search for a saddle and its ends in our DFT code, with the learned potential PET-MAD choosing the steps (85 atoms): 1,534 s on 16 vCPUs (AMD EPYC).", "r²SCAN+rVV10 single point on a slab in our DFT code, with a search for lower electronic states, 2 runs (72 to 85 atoms): 157 to 364 s each on 16 vCPUs (AMD EPYC).", "optB88-vdW single point on a slab in our DFT code, with a search for lower electronic states, 2 runs (72 to 85 atoms): 60 to 79 s each on 16 vCPUs (AMD EPYC, Intel Xeon).", "RPBE single point on a slab in our DFT code, with a search for lower electronic states, 2 runs (72 to 85 atoms): 105 to 151 s each on 16 vCPUs (Intel Xeon).", "rev-vdW-DF2 force constants of an adsorbate by finite differences in our DFT code, 3 runs (85 atoms): 580 to 1,558 s each on 16 vCPUs (AMD EPYC, Intel Xeon)."]}